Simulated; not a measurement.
{"formula": "InSiS3", "space_group": "P-31m", "property": "pair of antisites", "of": {"defect": "In and Si on each other's sites", "charge": 0}, "method": {"name": "r²SCAN+rVV10 supercell, relaxed in a fixed cell", "program": "dft", "known_error": "It wasn't checked against measurement; in our tests larger cells changed it by up to 0.52 eV, and may change it by more where the two atoms aren't neighbours or leave their sites."}, "notes": ["Two nearby atoms of unlike elements, from among In and Si, were exchanged in a supercell of 60 atoms that repeats every 10.8 Å, and all atoms were relaxed in the fixed cell.", "Only the neutral defect was calculated, though in a crystal with a gap a charged one may cost less.", "The remaining notes are on the crystal's structure and ground state.", "The gap in r²SCAN+rVV10 is typically 20 to 30% too narrow, by our tests."], "values": {"energy_to_exchange_two_nearby_atoms_eV": 2.9}, "structure": {"cell": {"a": 6.209, "c": 6.546}, "sites": [["In", "2c", "1/3", "2/3", 0], ["Si", "2e", 0, 0, 0.1721], ["S", "6k", 0.3324, 0, 0.2568]], "relaxed_in": "r²SCAN+rVV10", "starting_structure": "a calculated one from the Alexandria database"}, "ground_state": {"method": "r²SCAN+rVV10", "program": "dft", "energy_above_hull_meV_per_atom": 0, "magnetic_order": "none"}, "notes_on_the_results": {"notes": ["The pair is In–Si (3.76 Å), whose exchange takes 2.90 eV.", "The mean distance to the atoms that were nearest to each site goes from 2.67 to 2.41 Å with Si on In's site (6 S, which end at 2.29 to 2.47 Å) and from 2.17 to 2.44 Å with In on Si's site (1 Si and 3 S). The distances that shorten by 0.4 Å or more, to under 3.6 Å, are 1 S–S from 3.59 to 3.06 Å and 2 S–S from 3.95 to 3.54 Å.", "The crystal's gap in r²SCAN+rVV10 is 1.62 eV, and the swap leaves 2.0 electrons in it, about 0.5 eV above the valence band.", "A learned potential (PET-OMat) gave DFT its first guess, and found no other low minimum by pushing the atoms around this pair, leaving aside any in which it goes back."]}, "run_times": {"this_property": ["The learned potential PET-OMat, relaxations of a supercell with an antisite pair (60 atoms, 1 defect position): 25 s on 16 vCPUs (AMD EPYC).", "r²SCAN+rVV10 relaxation in a fixed cell, 2 runs (60 atoms, 9 k-points, 5 steps): 23 to 43 s each on 16 vCPUs.", "r²SCAN+rVV10 single point, 3 runs (60 atoms): from 24 s to 36 s (both of those: 9 k-points, spin-polarised) on 16 vCPUs, summing to 86 s.", "r²SCAN+rVV10 single point, 2 runs (10 atoms): 7 s (54 k-points) and 9 s (108 k-points) on 4 vCPUs.", "Together these used 48 vCPU-minutes.", "Its runs, timed or not, include those on the perfect crystal."]}}